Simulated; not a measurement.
{"formula": "C19H15FO2", "space_group": "P-1", "property": "electric field gradients and quadrupole couplings", "method": {"name": "r²SCAN+rVV10", "program": "dft", "known_error": "In our tests on 74 crystals, 83 quadrupole couplings of various elements lay typically 10% from the measured ones, and within 25% four times in five, though small ones can be far off."}, "notes": ["The gradients are for atoms at rest. Vzz is the tensor's principal value of largest size. A coupling is the size of eQVzz/h, for the isotope's tabulated quadrupole moment Q (Stone, IAEA, INDC(NDS)-0833, 2021). A site's number counts its element's sites in the structure's order.", "Our tests had no ²H. Where water or a CH₃, NH₃ or NH₄ group turns, a measured coupling is an average, and can be far smaller.", "The remaining notes are on the crystal's structure and ground state.", "In a crystal of molecules, the gap in r²SCAN+rVV10 was typically 35 to 45% narrower than by G₀W₀ in our tests."], "caution": "Some of these results are doubtful; see the notes after them.", "structure": {"cell": {"a": 7.439, "b": 10.08, "c": 10.57, "alpha": 114.09, "beta": 92.22, "gamma": 102.49}, "sites": [["C", "2i", 0.0047, 0.4887, 0.2227], ["C", "2i", 0.0248, 0.2316, 0.4087], ["C", "2i", 0.0341, 0.9245, 0.7123], ["C", "2i", 0.0418, 0.894, 0.0709], ["C", "2i", 0.0535, 0.6191, 0.7217], ["C", "2i", 0.0829, 0.3516, 0.3554], ["C", "2i", 0.0874, 0.0265, 0.192], ["C", "2i", 0.1272, 0.4875, 0.8603], ["C", "2i", 0.1375, 0.1973, 0.9597], ["C", "2i", 0.1694, 0.2355, 0.5179], ["C", "2i", 0.193, 0.5703, 0.2512], ["C", "2i", 0.2102, 0.0263, 0.7408], ["C", "2i", 0.2457, 0.6921, 0.7472], ["C", "2i", 0.2615, 0.1585, 0.8648], ["C", "2i", 0.2647, 0.4337, 0.3796], ["C", "2i", 0.3108, 0.5638, 0.8862], ["C", "2i", 0.32, 0.5441, 0.3296], ["C", "2i", 0.3412, 0.0057, 0.6365], ["C", "2i", 0.371, 0.6659, 0.8276], ["H", "2i", 0.0794, 0.406, 0.9017], ["H", "2i", 0.0966, 0.7472, 0.5394], ["H", "2i", 0.1047, 0.1602, 0.563], ["H", "2i", 0.1452, 0.8663, 0.0015], ["H", "2i", 0.1788, 0.2995, 0.056], ["H", "2i", 0.217, 0.3485, 0.6021], ["H", "2i", 0.2341, 0.6531, 0.2099], ["H", "2i", 0.2893, 0.1991, 0.4724], ["H", "2i", 0.2965, 0.7699, 0.7025], ["H", "2i", 0.3697, 0.4113, 0.4364], ["H", "2i", 0.3992, 0.2314, 0.8838], ["H", "2i", 0.4105, 0.5435, 0.9493], ["H", "2i", 0.4127, 0.9205, 0.3927], ["H", "2i", 0.4646, 0.6063, 0.3514], ["H", "2i", 0.5166, 0.7237, 0.8452], ["O", "2i", 0.2912, 0.9233, 0.5106], ["O", "2i", 0.4873, 0.9119, 0.3127], ["F", "2i", 0.2613, 0.1147, 0.2162]], "relaxed_in": "r²SCAN+rVV10", "starting_structure": "a measured one from the Crystallography Open Database"}, "values": {"sites": {"C1": {"Vzz_1e21_V_per_m2": 2.84, "asymmetry": 0.13}, "C2": {"Vzz_1e21_V_per_m2": -1.52, "asymmetry": 0.62}, "C3": {"Vzz_1e21_V_per_m2": 2.41, "asymmetry": 0.09}, "C4": {"Vzz_1e21_V_per_m2": 2.84, "asymmetry": 0.22}, "C5": {"Vzz_1e21_V_per_m2": 2.6, "asymmetry": 0.06}, "C6": {"Vzz_1e21_V_per_m2": 2.57, "asymmetry": 0.5}, "C7": {"Vzz_1e21_V_per_m2": -4.25, "asymmetry": 0.93}, "C8": {"Vzz_1e21_V_per_m2": 3.01, "asymmetry": 0.24}, "C9": {"Vzz_1e21_V_per_m2": 2.93, "asymmetry": 0.08}, "C10": {"Vzz_1e21_V_per_m2": 0.95, "asymmetry": 0.24}, "C11": {"Vzz_1e21_V_per_m2": 2.79, "asymmetry": 0.31}, "C12": {"Vzz_1e21_V_per_m2": 1.67, "asymmetry": 0.87}, "C13": {"Vzz_1e21_V_per_m2": 2.75, "asymmetry": 0.27}, "C14": {"Vzz_1e21_V_per_m2": 3.03, "asymmetry": 0.2}, "C15": {"Vzz_1e21_V_per_m2": 2.79, "asymmetry": 0.14}, "C16": {"Vzz_1e21_V_per_m2": 2.74, "asymmetry": 0.32}, "C17": {"Vzz_1e21_V_per_m2": 2.99, "asymmetry": 0.21}, "C18": {"Vzz_1e21_V_per_m2": 3.64, "asymmetry": 0.81}, "C19": {"Vzz_1e21_V_per_m2": 3.11, "asymmetry": 0.12}, "H1": {"Vzz_1e21_V_per_m2": 2.87, "asymmetry": 0.07, "isotope": "2H", "quadrupole_coupling_size_MHz": 0.198, "highest_NQR_line_MHz": 0.152}, "H2": {"Vzz_1e21_V_per_m2": 2.67, "asymmetry": 0.03, "isotope": "2H", "quadrupole_coupling_size_MHz": 0.185, "highest_NQR_line_MHz": 0.14}, "H3": {"Vzz_1e21_V_per_m2": 2.8, "asymmetry": 0.03, "isotope": "2H", "quadrupole_coupling_size_MHz": 0.193, "highest_NQR_line_MHz": 0.147}, "H4": {"Vzz_1e21_V_per_m2": 2.83, "asymmetry": 0.06, "isotope": "2H", "quadrupole_coupling_size_MHz": 0.195, "highest_NQR_line_MHz": 0.149}, "H5": {"Vzz_1e21_V_per_m2": 2.84, "asymmetry": 0.06, "isotope": "2H", "quadrupole_coupling_size_MHz": 0.196, "highest_NQR_line_MHz": 0.15}, "H6": {"Vzz_1e21_V_per_m2": 2.79, "asymmetry": 0.03, "isotope": "2H", "quadrupole_coupling_size_MHz": 0.193, "highest_NQR_line_MHz": 0.146}, "H7": {"Vzz_1e21_V_per_m2": 2.85, "asymmetry": 0.07, "isotope": "2H", "quadrupole_coupling_size_MHz": 0.197, "highest_NQR_line_MHz": 0.151}, "H8": {"Vzz_1e21_V_per_m2": 2.79, "asymmetry": 0.03, "isotope": "2H", "quadrupole_coupling_size_MHz": 0.193, "highest_NQR_line_MHz": 0.146}, "H9": {"Vzz_1e21_V_per_m2": 2.96, "asymmetry": 0.07, "isotope": "2H", "quadrupole_coupling_size_MHz": 0.204, "highest_NQR_line_MHz": 0.157}, "H10": {"Vzz_1e21_V_per_m2": 2.91, "asymmetry": 0.07, "isotope": "2H", "quadrupole_coupling_size_MHz": 0.201, "highest_NQR_line_MHz": 0.154}, "H11": {"Vzz_1e21_V_per_m2": 2.9, "asymmetry": 0.06, "isotope": "2H", "quadrupole_coupling_size_MHz": 0.2, "highest_NQR_line_MHz": 0.154}, "H12": {"Vzz_1e21_V_per_m2": 2.94, "asymmetry": 0.06, "isotope": "2H", "quadrupole_coupling_size_MHz": 0.203, "highest_NQR_line_MHz": 0.156}, "H13": {"Vzz_1e21_V_per_m2": 2.24, "asymmetry": 0.17, "isotope": "2H", "quadrupole_coupling_size_MHz": 0.155, "highest_NQR_line_MHz": 0.122}, "H14": {"Vzz_1e21_V_per_m2": 2.89, "asymmetry": 0.06, "isotope": "2H", "quadrupole_coupling_size_MHz": 0.2, "highest_NQR_line_MHz": 0.153}, "H15": {"Vzz_1e21_V_per_m2": 2.87, "asymmetry": 0.07, "isotope": "2H", "quadrupole_coupling_size_MHz": 0.198, "highest_NQR_line_MHz": 0.152}, "O1": {"Vzz_1e21_V_per_m2": -13.4, "asymmetry": 0.37, "Vzz_axis": "at 86° to its shortest bond (to C)", "isotope": "17O", "quadrupole_coupling_size_MHz": 8.28, "highest_NQR_line_MHz": 2.42}, "O2": {"Vzz_1e21_V_per_m2": 12.5, "asymmetry": 0.18, "Vzz_axis": "at 47° to the line to its nearest atom, an H", "isotope": "17O", "quadrupole_coupling_size_MHz": 7.73, "highest_NQR_line_MHz": 2.3}, "F": {"Vzz_1e21_V_per_m2": 27.4, "asymmetry": 0.19}}}, "ground_state": {"method": "r²SCAN+rVV10", "program": "dft", "energy_above_hull_meV_per_atom": 177, "magnetic_order": "none"}, "notes_on_the_results": {"notes": ["By Löwdin's projections, O1's p orbital along the axis of Vzz holds 1.80 electrons, and the two across it 1.49 each on average; O2's p orbital along the axis of Vzz holds 1.36 electrons, and the two across it 1.73 each on average. These counts move charge from anions to cations, so they compare only between sites with like neighbours, and to about 0.03 electron. In our tests such counts followed large changes of a gradient, but not always those of about 10%.", "Where the asymmetry is near 1, Vzz's sign and axis say little.", "The remaining notes are on the crystal's structure and ground state.", "Its volume ends 7% smaller than in the measured structure from which it began. The calculation leaves out thermal and zero-point expansion."]}, "run_times": {"this_property": ["r²SCAN+rVV10 single point with electric field gradients (74 atoms, 72 k-points): 49 s on 16 vCPUs (Intel Xeon).", "r²SCAN+rVV10 single point (74 atoms, 72 k-points): 85 s on 16 vCPUs (Intel Xeon).", "Together these used 36 vCPU-minutes."]}}